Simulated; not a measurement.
{"formula": "MgPd2F8", "space_group": "C2/m", "property": "orbital make-up of the electronic states", "method": {"name": "r²SCAN, with Löwdin's projections of the states", "program": "our DFT code", "known_error": "In our tests on 61 crystals, our DFT code and VASP agreed within 0.05 eV on a centre and 1 point on a share nine times in ten, but another choice of orbitals often changes a share by 10 to 60% of itself, and typically moves a centre by 0.1 eV, or by 0.3 for an early metal's d and 0.7 for a metal's p."}, "notes": ["Our DFT code projects the states on free atoms' orbitals, made orthogonal by Löwdin's method, and our own script averages over energy, so counts and shares are approximate.", "A shell's centre is the mean energy of the middle 80% of its filled states, over all its element's atoms, and its marks are the means around their 10% and 90% points. Its count includes its share of the bonds, so a formally empty shell has one too.", "What a shell has below the lowest energy that is counted, as in the 2s bands of N, O and F, is left out, so its count can be short.", "Energies are from the valence-band top, and states are counted down to −12 eV. A shell may have gaps between its marks, so its centre is a mean and needn't be a level. Weight in a distant band can pull a mark far out, and the centre too.", "The shares of the highest filled and the lowest empty state are means over any states that are degenerate with them. Those within 0.3 eV can differ, since a flatter band nearby can outweigh that state.", "The rest of the states lies in shells that aren't named, such as most elements' outer s, or in no orbital, as between the atoms. Most metals' empty p shells aren't projected on, so their neighbours' counts and shares take in part of that weight.", "The remaining notes are on the crystal's structure and ground state.", "r²SCAN can choose the wrong magnetic order, or give one to a crystal that really has none."], "caution": "The crystal's structure or ground state is in some doubt; see the notes after the results.", "values": {"filled_shells": {"Pd 4d": {"electrons_per_atom": 7.9, "centre_eV": -2.52, "lower_mark_eV": -5.7, "upper_mark_eV": -0.3}, "F 2p": {"electrons_per_atom": 5.6, "centre_eV": -3.15, "lower_mark_eV": -5.5, "upper_mark_eV": -0.9}}, "shares_within_0.3_eV_of_the_valence_band_top_percent": {"Pd 4d": 49, "F 2p": 48, "the rest": 2}, "shares_within_0.3_eV_of_the_conduction_band_bottom_percent": {"Pd 4d": 68, "F 2p": 27, "the rest": 5}, "shares_of_the_highest_filled_state_percent": {"F 2p": 53, "Pd 4d": 45, "the rest": 1}, "shares_of_the_lowest_empty_state_percent": {"Pd 4d": 71, "F 2p": 23, "the rest": 6}}, "structure": {"cell": {"a": 9.028, "b": 6.631, "c": 4.541, "beta": 94.04}, "sites": [["Mg", "2a", 0, 0, 0], ["Pd", "4i", 0.3753, 0, 0.7499], ["F", "4i", 0.1622, 0, 0.7381], ["F", "4i", 0.404, 0, 0.2487], ["F", "8j", 0.1187, 0.2086, 0.2379]], "relaxed_in": "r²SCAN", "starting_structure": "a calculated one from the Alexandria database"}, "ground_state": {"method": "r²SCAN", "program": "our DFT code", "energy_above_hull_meV_per_atom": 79, "magnetic_order": "antiferromagnetic", "kind_of_order_is_decided_in_this_method": false}, "notes_on_the_results": {"notes": ["The remaining notes are on the crystal's structure and ground state.", "The magnetic order is undecided, since a start with parallel spins from this structure ends lower.", "Relaxed from the crystal's structure, a start with parallel spins ends as low or lower, so the magnetic order is in doubt.", "Without a U, the gap in r²SCAN of a compound with moments on an open d shell can be several times too narrow."]}, "run_times": {"this_property": ["Our DFT code, r²SCAN single point with density of states (22 atoms, 80 k-points, 704-point k-mesh for the density of states, spin-polarised): 79 s on 16 vCPUs (AMD EPYC)."]}}